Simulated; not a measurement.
{"formula": "MoNi6Sb", "space_group": "Pmm2", "property": "optical response and colour of a metal", "method": {"name": "r²SCAN", "program": "dft", "known_error": "In our tests on 21 metals, its reflectance near 633 nm missed the measured one by 4 percentage points in the median, but by 19 to 28 in copper, TiN and AuAl₂, and in an earlier test by 38 in VN."}, "notes": ["The spectrum is that of independent particles, without local fields or spin–orbit coupling. The free electrons' damping isn't calculated, but taken as 0.1 eV. The transitions between bands are smeared by 0.1 eV, and their lifetimes, which would smooth peaks and dips, are left out.", "A reflectance is a flat surface's at normal incidence, and the colour is that of its mirror reflection in daylight. They and ε are means over polarisations. The film is free-standing and has that mean ε, and the sunlight is AM1.5G. The sphere is far smaller than the wavelength, and a value for a range is a mean over photon energy.", "The lowest plasmon is taken as the first energy at which ε₁ rises through zero with an ε₂ under 2, or under 5 if that zero is sharp. The strongest peak of energy loss can lie far higher. Over 8 eV ε₁ often grazes zero, so the plasmon can be many eV wide, and another zero could have counted. Its energy hasn't been tested against measurement."], "values": {"unscreened_plasma_energy_of_free_electrons_eV": 3.18, "least_unscreened_plasma_energy_over_polarisations_eV": 2.59, "polarisation_of_plasmon_and_onset": "along b", "lowest_plasmon_eV": 14.84, "interband_onset_eV": null, "reflectance_percent": {"450 nm": 63, "550 nm": 64, "633 nm": 65, "650 nm": 64}, "permittivity_at_633_nm": {"ε1": -3.5, "ε2": 36}, "interband_ε2": {"0.5 eV": 65, "0.75 eV": 54, "1 eV": 43, "1.25 eV": 41, "1.5 eV": 44, "2 eV": 35, "3 eV": 15, "5 eV": 7.9}, "plasmonic_quality_−ε1/ε2_at_633_nm": 0.1, "colour_CIELAB": {"L*": 84, "a*": 0, "b*": 1, "C*": 1}, "sunlight_absorbed_by_an_opaque_piece_percent": 36, "daylight_through_a_10_nm_film_percent": 13, "width_of_hyperbolic_range_eV": 0.0, "absorption_of_a_small_sphere_in_water_um2_per_um3": {"400 to 700 nm": 11, "700 to 1350 nm": 3.1}, "mean_interband_ε2_from_800_to_2500_nm": 48}, "structure": {"cell": {"a": 4.227, "b": 5.105, "c": 4.452}, "sites": [["Mo", "1a", 0, 0, 0], ["Ni", "1b", 0, 0.5, 0.0131], ["Ni", "1c", 0.5, 0, 0.6724], ["Ni", "2g", 0, 0.2458, 0.4927], ["Ni", "2h", 0.5, 0.2419, 0.1711], ["Sb", "1d", 0.5, 0.5, 0.6747]], "relaxed_in": "r²SCAN", "starting_structure": "a calculated one from the Open Quantum Materials Database"}, "ground_state": {"method": "r²SCAN", "program": "dft", "energy_above_hull_meV_per_atom": 58, "magnetic_order": "none"}, "notes_on_the_results": {"notes": ["The free electrons' plasma energy is 3.18 eV (3.0 along a, 3.8 along b and 2.6 along c). The plasmon is given for light polarised along b, where the crystal conducts best. That polarisation's ε₁ first rises through zero at 1.13 eV, but with an ε₂ of 40 that is too damped to count as a plasmon. The lowest zero that is sharp, or has little loss, is the plasmon at 14.84 eV.", "For light polarised along b, the ε₂ of the transitions between bands is already over 1 at 0.3 eV, the lowest energy that is looked at, so no onset is given. A clear window, in which it stays under 1 just above the plasmon, is looked for only where the plasmon lies under 5 eV.", "At 633 nm, depending on the polarisation, it reflects 63% along a, 67% along b and 64% along c, a contrast of 3 points by the unrounded values.", "The absorption of a small sphere of it in water has no strong, clear peak between 0.5 and 5 eV, but rises to 66 μm² per μm³ by 5 eV. The sphere's plasmon needs ε₁ near −3.5 and a small ε₂.", "From 0.31 eV to 1.13 eV, ε₁ is negative for one polarisation and positive for another, and that is the widest of several such stretches. But to count as hyperbolic it has to be larger in size than ε₂ in both, and no such range is 0.05 eV wide. Within that stretch it comes nearest at 0.56 eV, where ε is 14 + 75i along a, −28 + 65i along b and 20 + 63i along c."]}, "run_times": {"this_property": ["r²SCAN single point with independent-particle optics (8 atoms, 588 k-points, 294-point k-mesh for the optics, 138 bands, k·p interpolation between the k-points): 2.1 min on 4 vCPUs (AMD EPYC)."]}}